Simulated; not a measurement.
{"formula": "CeCuOTe", "space_group": "P2_1/m", "property": "effective masses", "method": {"name": "r²SCAN without spin–orbit coupling or phonons, as the bare bands' conductivity masses, averaged over each edge's carriers at 300 K", "program": "The DFT code and BoltzTraP2 26.3.1"}, "notes": ["A carrier's mass is the harmonic mean over directions.", "The distance to the next band is the least at one k-point, among the states within 0.1 eV of the edge.", "A density-of-states mass is that of one band with both spins which would hold as many carriers.", "Spin–orbit coupling on its heavy atoms can change the masses markedly.", "The moments are held in their order, which a real crystal may have lost at 300 K. Another order, even of nearly the same energy, can halve or double a heavy mass.", "The remaining notes are on the crystal's structure and ground state.", "r²SCAN leaves the 4f electron of trivalent Ce at the Fermi level, which can make an insulator a metal. A partly filled 4f shell has several states in r²SCAN, and a calculation can end in one that is up to 0.1 eV per atom above the lowest.", "Beside the open 4f shell of trivalent Ce, Eu or Yb, the gap in r²SCAN usually opens at the 4f levels, and was 4 to 8 times too narrow in our tests on five oxides.", "r²SCAN can choose the wrong magnetic order, or give one to a crystal that really has none."], "caution": "Some of these results are doubtful; see the notes after them.", "structure": {"cell": {"a": 4.149, "b": 4.136, "c": 9.338, "beta": 91.48}, "sites": [["Ce", "2e", 0.2372, 0.25, 0.3752], ["Cu", "2e", 0.7878, 0.25, 0.0011], ["O", "2e", 0.7503, 0.25, 0.4983], ["Te", "2e", 0.2685, 0.25, 0.8245]], "relaxed_in": "r²SCAN", "starting_structure": "a calculated one from the Materials Project"}, "values": {"electron_mass_mₑ": 1.3, "electron_masses_by_direction_mₑ": {"along b": 0.87, "along a": 0.9, "along c": 32}, "electron_density_of_states_mass_mₑ": 1.4, "effective_density_of_conduction_states_at_300_K_per_cm3": 4.1e+19, "conduction_bottom_at": "Γ", "distance_to_the_next_conduction_band_of_its_spin_eV": 0.08, "distance_to_the_conduction_bottom_of_the_other_spin_eV": 0.47, "hole_mass_mₑ": 11, "hole_masses_by_direction_mₑ": {"along b": 8.3, "at 19° from the normal to the bc plane": 11, "at 19° from c": 20}, "hole_density_of_states_mass_mₑ": 4.6, "effective_density_of_valence_states_at_300_K_per_cm3": 2.4e+20, "valence_top_at": "Γ", "distance_to_the_next_valence_band_of_its_spin_eV": 0.03, "distance_to_the_valence_top_of_the_other_spin_eV": 0.54}, "ground_state": {"method": "r²SCAN", "program": "dft", "energy_above_hull_meV_per_atom": 14, "magnetic_order": "ferromagnetic", "kind_of_order_is_decided_in_this_method": false}, "notes_on_the_results": {"notes": ["The gap of these bands, 0.42 eV, is well under HSE06's, 2.10, so their edges may be other states than the real ones, or have other shapes.", "The conduction band may be cerium's 4f, which r²SCAN misplaces.", "The remaining notes are on the crystal's structure and ground state.", "The crystal's relaxation began in space group P4/nmm with 8 atoms in the primitive cell, and didn't keep that symmetry.", "The magnetic order is undecided, since an order that lay near or below parallel spins in rougher runs has no final run on this structure."], "on_the_method": {"known_error": "We have no test on magnets or on bands as narrow as its holes', whose masses depend strongly on the functional, and whose real carriers often hop as small polarons."}}, "run_times": {"this_property": ["r²SCAN single point with band energies, 6 runs (8 atoms, 252 k-points, spin-polarised): from 2.4 min (bands at 220 k-points) to 2.9 min (bands at 320 k-points) on 16 vCPUs (AMD EPYC), summing to 16 min.", "BoltzTraP2, band interpolation and Boltzmann transport (8 atoms, 8 bands, 460 irreducible k-points): 9 s on 4 vCPUs (AMD EPYC).", "Together these used 4.3 vCPU-hours."]}}